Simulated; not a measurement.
{"formula": "Rb2PaS3", "space_group": "C2/m", "property": "refractive index and optical absorption", "method": {"name": "r²SCAN+rVV10 by independent particles, moved to HSE06's gap, without excitons, local fields, phonons or spin–orbit coupling", "program": "dft", "known_error": "We have no test on magnets, and in our tests on 54 other crystals with direct gaps over 1.2 eV, it missed the refractive index measured below the gap by 3% on average."}, "notes": ["Spin–orbit coupling, which is left out, splits a partly filled f shell, and may change the gap and this spectrum markedly.", "The onsets share the error of HSE06's gap. We have no test on such magnets, and in our tests on four magnetic dioxides of actinides HSE06 missed the measured gap by 0.3 eV on average.", "Coordinates of k are in the reciprocal axes of the conventional cell.", "The remaining notes are on the crystal's structure and ground state.", "Few compounds of Pa have been made, so a missing competing phase is likelier than usual.", "A partly filled 5f shell has several states in r²SCAN, and a calculation can end in one that is up to 0.1 eV per atom above the lowest, with another gap and another ranking of the magnetic orders.", "r²SCAN puts the filled 5f levels of protactinium too high and the empty ones too low, so the real gap may be much wider than r²SCAN's.", "With spin–orbit coupling a gap in r²SCAN+rVV10 is usually too narrow, so it needn't be nearer the real one than the gap without.", "r²SCAN+rVV10 can choose the wrong magnetic order, or give one to a crystal that really has none."], "caution": "Some of these results are doubtful; see the notes after them.", "values": {"refractive_index_at_long_wavelengths": 2.02, "electronic_permittivity": 4.1, "refractive_index_at_589_nm": 2.1, "refractive_index_at_589_nm_by_polarisation": {"perpendicular to the ab plane": 2.05, "along b": 2.12, "along a": 2.13}, "birefringence_at_long_wavelengths": 0.069, "birefringence_at_589_nm": 0.079, "abbe_number": null, "onset_of_direct_absorption_at_1_per_μm_eV": 2.75, "onset_above_band_gap_eV": 0.3, "onset_of_direct_absorption_at_10_per_μm_eV": 4.78, "direct_absorption_at_589_nm_per_μm": 0, "efficiency_of_an_ideal_solar_cell_0.5_μm_thick_by_direct_absorption_percent": 8.3}, "structure": {"cell": {"a": 7.428, "b": 12.815, "c": 7.993, "beta": 108.19}, "sites": [["Rb", "2a", 0, 0, 0], ["Rb", "2d", 0, 0.5, 0.5], ["Rb", "4g", 0, 0.3484, 0], ["Pa", "4h", 0, 0.1679, 0.5], ["S", "4i", 0.1882, 0, 0.6976], ["S", "8j", 0.2403, 0.1904, 0.2967]], "relaxed_in": "r²SCAN+rVV10", "starting_structure": "a calculated one from the Alexandria database"}, "ground_state": {"method": "r²SCAN+rVV10", "program": "dft", "energy_above_hull_meV_per_atom": 0, "magnetic_order": "antiferromagnetic"}, "notes_on_the_results": {"notes": ["Every transition is moved up by 1.58 eV, which makes the least direct gap 2.45 eV, as in HSE06. That is also its band gap.", "The transition across r²SCAN+rVV10's least direct gap, at the zone-boundary point k = (0.5, 0.5, −0.5), is forbidden or nearly so: its Kane energy 2|p|²/m is under 0.01 eV. No transition at that point up to 3.0 eV higher has a mean Kane energy of 1 eV.", "Some polarisation reaches 1 per μm at 2.46 eV, but from 2.54 to 2.72 eV none does, and only at 2.85 eV do they all. The first polarisation lies nearly perpendicular to the ab plane and the last along b, 90° apart. In between, the strongest absorption falls back to 0.24 per μm, at 2.66 eV.", "Up to 9 eV, the mean ε₂, smoothed by 0.1 eV, has peaks of 0.30 at 2.9 eV, 5.3 at 5.5 eV and 5.7 at 7.1 eV.", "The mean index rises by 0.0561 from 656 to 486 nm, for an Abbe number of 19.6, which doesn't count, since the crystal absorbs at or near those wavelengths.", "Sunlight (AM1.5G) offers 6.8 mA/cm² above the band gap of 2.45 eV, of which a film 500 nm thick on a mirror, with no reflection at its front, absorbs 4.2. With only the radiative loss of a perfect absorber with that gap, a film's efficiency would be 8.3%. That is as uncertain as the absorption near the edge.", "The shift exceeds the gap that it corrects, so the strength of the absorption near the edge is uncertain. Where that absorption is strong, the index is uncertain too, even at long wavelengths. In a magnet one shift for all transitions is crude, and those within an ion's own shell, which colour many such crystals, are missing. With Pa, spin–orbit coupling could lower the edge by anything from almost nothing to about 1.2 eV, and no value from this spectrum is corrected for that. If p, d or f levels of Pa form a band edge, spin–orbit coupling mixes them, which can brighten a weak or forbidden transition, though not one that parity forbids, and can shrink the spread between polarisations. r²SCAN+rVV10 misplaces the f levels of Pa, so the transitions from or to them are unreliable.", "A weaker band lies below the main absorption, and the onset at 1 per μm may be either's.", "The remaining notes are on the crystal's structure and ground state.", "The ground state's moments on protactinium are the spins alone, without the orbital moments that spin–orbit coupling brings. The real moments on protactinium, and their order, may be quite different, or they may vanish."]}, "run_times": {"this_property": ["HSE06 single point with band energies, 2 runs (12 atoms, 3×3×3 k-mesh, bands at 5 k-points, spin-polarised): 2.5 to 4.9 min each on 16 vCPUs.", "PBEsol+U single point, 3 runs (12 atoms, 8 k-points, spin-polarised): 27 to 97 s each on 4 vCPUs (Intel Xeon), summing to 2.6 min.", "PBEsol+U search for the lowest filling of the orbitals (12 atoms, 8 k-points, spin-polarised, light settings): 3.0 min on 4 vCPUs (Intel Xeon).", "r²SCAN+rVV10 single point with independent-particle optics, 2 runs (12 atoms, 5×5×5 k-mesh, spin-polarised): 84 s (1 k-point for the optics, 44 empty bands) and 5.8 min (88 empty bands, k·p interpolation between the k-points) on 16 vCPUs.", "Together these used 4.3 vCPU-hours."]}}